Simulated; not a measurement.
{"formula": "La3CuO6", "space_group": "P2/m", "property": "vacancy", "of": {"defect": "Cu vacancy", "charge": 0}, "method": {"name": "r²SCAN supercell, relaxed in a fixed cell", "program": "dft", "known_error": "In 25 pure metals the vacancy's energy was 0.3 eV from the measured one on average and up to 1.1 eV off, and five vacancies other than O's in compounds with a gap were 0.2 to 1.1 eV too low; no alloy or metallic compound was checked, and of magnetic compounds only two oxides, whose O vacancies were 0.3 and 0.9 eV too high."}, "notes": ["It is in a supercell of 60 atoms that repeats every 10.3 Å.", "In the compound the chemical potential of Cu is at most its element's, and wherever it is lower, the vacancy costs less by as much.", "Only the neutral defect was calculated, though in a crystal with a gap a charged one may cost less.", "The remaining notes are on the crystal's structure and ground state.", "In our tests on oxides and fluorides of Cu or Ag that is beyond divalent, the gap in r²SCAN was typically 45 to 65% narrower than HSE06's, which may itself be too wide."], "structure": {"cell": {"a": 3.983, "b": 5.605, "c": 6.849, "beta": 103.64}, "sites": [["La", "1a", 0, 0, 0], ["La", "2n", 0.3857, 0.5, 0.7191], ["Cu", "1c", 0, 0, 0.5], ["O", "2j", 0.5, 0.2546, 0], ["O", "4o", 0.1296, 0.237, 0.3439]], "relaxed_in": "r²SCAN", "starting_structure": "a calculated one, made by putting other elements into a structure from the Materials Project or the Crystallography Open Database and relaxing it with the learned potential PET-OMat"}, "values": {"formation_energy_with_its_atom_put_in_its_element_eV": 4.35, "the_same_with_no_atom_moved_eV": 6.1, "element_as": "fcc Cu (space group Fm-3m)", "change_of_net_moment_muB": 1.0}, "ground_state": {"method": "r²SCAN", "program": "dft", "energy_above_hull_meV_per_atom": 2, "magnetic_order": "none"}, "notes_on_the_results": {"notes": ["Relaxing moves the nearest atoms: 4 O by between 0.36 Å inwards and 0.41 Å outwards. The distances that shorten by 0.4 Å or more, to under 3.6 Å, are 1 O–O from 2.58 to 1.35 Å and 2 O–O from 3.92 to 3.45 Å.", "The crystal's gap in r²SCAN is 1.13 eV, and the vacancy leaves 1.0 empty states in it, about 0.7 eV above the valence band.", "A learned potential (PET-OMat) gave DFT its first guess. It also pushed the atoms around this vacancy to look for other minima, and the lowest that it reached in that way led DFT to the form that counts. Such a search can miss a still lower one. Three further starting structures for DFT had a new bond between two of the vacancy's anions. Those gave no clearly lower form. Also relaxed: the same site from a starting structure with bonded anions, 0.17 eV higher (its largest move is O's 0.69 Å and its shortest new contact is O–O at 1.33 Å); the same site from the undistorted crystal, 1.36 eV higher (its largest move is O's 0.20 Å); the same site from a starting structure with bonded anions, 1.56 eV higher (its largest move is O's 1.22 Å, its shortest new contact is O–O at 1.31 Å and its highest filled level lies about 1.0 eV above the valence band).", "The remaining notes are on the crystal's structure and ground state.", "The crystal's relaxation began in space group P-1 with 10 atoms in the primitive cell, and ended within 0.03 Å of the higher symmetry of space group P2/m."]}, "run_times": {"this_property": ["The learned potential PET-OMat, relaxations of a supercell with a vacancy (59 atoms, 1 defect position): 39 s on 16 vCPUs (AMD EPYC).", "r²SCAN relaxation in a fixed cell, 11 runs (9 k-points): from 16 s (59 atoms, 6 steps) to 91 s (59 atoms, spin-polarised, 5 steps) on 16 vCPUs, summing to 7.5 min.", "r²SCAN single point, 13 runs (59 atoms, spin-polarised): from 17 s to 84 s (both of those: 9 k-points) on 16 vCPUs, summing to 8.8 min.", "r²SCAN single point, 2 runs (10 atoms): 8 s (54 k-points) and 19 s (96 k-points) on 4 vCPUs (Intel Xeon).", "Together these used 4.5 vCPU-hours.", "Its runs, timed or not, include those on the perfect crystal, but not any shared ones behind its element's energy."]}}